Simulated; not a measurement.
{"formula": "CsPbPuCl6", "space_group": "P1", "property": "relaxed structure and formation energy", "method": {"name": "r²SCAN+rVV10", "program": "dft", "known_error": "On compounds of Pa to Cm in our tests, with or without rVV10, it missed over 50 measured formation enthalpies by 0.07 to 0.08 eV per atom and 147 volumes by 2.2% on average."}, "notes": ["A learned potential took the relaxation's first steps, and DFT finished it. No distortion of lower symmetry was looked for, except any that an order of spins or orbitals brings, so the crystal may be unstable against one.", "The values with spin–orbit coupling rest on a further run, with no atom moved and the spins started along c. All the others leave it out. With Pa to Cm we haven't tested the coupling's effect on the formation energy against measurement, and it can differ much between functionals and between programs.", "The hull is built from a list of measured and predicted phases of these elements, in the same method. Most of those were relaxed by a learned potential and then loosely by DFT, which in a few left the potential's cell as it was.", "In our tests the cohesive energies of Th to Cm missed by up to 1 eV per atom.", "Without spin–orbit coupling, which lowers free atoms of Tl, Pb, Bi and Po, the cohesive energy is too high.", "The density takes Pu's mass number as 244.", "A label such as Cl1 counts that element's sites, in the structure's order.", "The crystal's structure is within 0.1 Å of space group P3.", "The formation energy is relative to bcc Cs, fcc Pb, distorted δ-Pu (not its usual form, antiferromagnetic in r²SCAN+rVV10, unlike the real metal) and Cl₂ molecules.", "Our list of phases has no other structure of this formula, so none was compared.", "A partly filled 5f shell has several states in r²SCAN, and a calculation can end in one that is up to 0.1 eV per atom above the lowest, with another gap and another ranking of the magnetic orders. An order of the 5f electrons can distort a crystal far more here than it really does: in our tests it strained a cubic one by 3.5%.", "The moments on plutonium are the spins alone, without the orbital moment, which opposes the spin and is usually as large or larger. The real moments on plutonium, and their order, may be quite different, or they may vanish. With five 5f electrons plutonium's real moment is about 1 μB at most, and with six it is zero, so a larger spin here doesn't mean a larger real moment.", "Plutonium has no stable isotope, so this crystal is radioactive.", "With spin–orbit coupling a gap in r²SCAN+rVV10 is usually too narrow, so it needn't be nearer the real one than the gap without.", "r²SCAN+rVV10 can choose the wrong magnetic order, or give one to a crystal that really has none."], "caution": "Some of these results are doubtful; see the notes after them.", "values": {"formation_energy_eV_per_atom": -2.103, "energy_above_hull_meV_per_atom": 43, "cohesive_energy_eV_per_atom": 3.82, "band_gap_eV": 1.1, "gap_is_direct": true, "least_direct_gap_eV": 1.1, "density_g_per_cm3": 4.76, "volume_Å3_per_atom": 30.89, "magnetic_order": "ferromagnetic", "kind_of_order_is_decided_in_this_method": false, "net_moment_μB_per_formula_unit": 5.0, "formation_energy_with_spin_orbit_eV_per_atom": -2.056, "band_gap_with_spin_orbit_eV": 0.87, "dimensions_of_bonding": 3, "is_polar": true, "nearest_neighbours_Å": {"Pu–Cl": 2.7, "Pb–Cl": 2.82, "Cs–Cl": 3.35}, "neighbours": {"Cs": "12 Cl at 3.35 to 4.10 Å", "Pb": "6 Cl at 2.82 to 3.06 Å", "Pu": "6 Cl at 2.70 to 2.76 Å [PuCl₆ octahedron, angles 77 to 101°]", "Cl1, Cl2 and Cl3": "1 Pu at 2.70 to 2.73 Å, 1 Pb at 3.00 to 3.06 Å and 2 Cs at 3.54 to 3.75 Å", "Cl4, Cl5 and Cl6": "1 Pu at 2.74 to 2.76 Å, 1 Pb at 2.82 to 2.85 Å and 2 Cs (1 at 3.35 to 3.36 and 1 at 4.07 to 4.10 Å)"}, "lowest_mixture_of_other_formulas": [{"formula": "CsPb2Cl5", "space_group": "I4/mcm", "share_of_atoms": 0.444, "formation_energy_eV_per_atom": -1.71, "structure_is_from": "the Materials Project"}, {"formula": "PuCl3", "space_group": "P6_3/m", "share_of_atoms": 0.37, "formation_energy_eV_per_atom": -2.514, "structure_is_from": "the Materials Project"}, {"formula": "Cs3PuCl6", "space_group": "C2/c", "share_of_atoms": 0.185, "formation_energy_eV_per_atom": -2.456, "structure_is_by_analogy": true}], "energy_above_that_mixture_meV_per_atom": 43}, "structure": {"cell": {"a": 5.816, "b": 7.412, "c": 7.438, "alpha": 119.87, "beta": 90.15, "gamma": 90.09}, "sites": [["Cs", "1a", 0, 0, 0], ["Pb", "1a", 0.6314, 0.6666, 0.3317], ["Pu", "1a", 0.6935, 0.3342, 0.6668], ["Cl", "1a", 0.4774, 0.2673, 0.9498], ["Cl", "1a", 0.4789, 0.6849, 0.7338], ["Cl", "1a", 0.4801, 0.0443, 0.313], ["Cl", "1a", 0.9604, 0.9869, 0.5433], ["Cl", "1a", 0.9609, 0.4554, 0.4431], ["Cl", "1a", 0.9624, 0.5564, 0.0169]], "relaxed_in": "r²SCAN+rVV10", "before_relaxation": {"source": "a calculated one from the Alexandria database", "space_group": "C2", "cell": {"a": 7.547, "b": 12.909, "c": 7.455, "beta": 90.09}, "sites": [["Cs", "2a", 0, 0, 0], ["Pb", "2b", 0, 0.3332, 0.5], ["Pu", "2b", 0, 0.6674, 0.5], ["Cl", "4c", 0.1306, 0.51, 0.2935], ["Cl", "4c", 0.1769, 0.8071, 0.2895], ["Cl", "4c", 0.2008, 0.1822, 0.2932]]}}, "notes_on_the_results": {"notes": ["The crystal's relaxation began in space group C2 with 9 atoms in the primitive cell, and didn't keep that symmetry.", "Through its 6 Cl, Pb shares edges with 3 Pu. Through its 6 Cl, Pu shares edges with 3 Pb. That count leaves out Cs.", "The magnetic order is undecided, since the lowest states are too close to rank with confidence.", "The band gap is direct, at the zone-boundary point k = (0, 0.5, 0). Both edges of the gap belong to the majority spin. The valence bands are as high at the zone-boundary point k = (0, 0, 0.5), to within 0.01 eV. r²SCAN puts the filled 5f levels of plutonium too high and the empty ones too low, so the real gap may be much wider than r²SCAN's, as it was by 1.5 to 2 eV in our tests of three dioxides. Here k is in the reciprocal axes of the conventional cell.", "Spin–orbit coupling changes the gap by at most a third, and on average narrows the direct gaps by under a third of the least one, so the bands are taken not to be inverted by it."]}, "run_times": {"relaxation_and_ground_state": ["The learned potential PET-OMat, first guess at the structure, which DFT may not use (9 atoms): 8 s on 4 vCPUs (AMD EPYC).", "r²SCAN+rVV10 single point, 6 runs (9 atoms, spin-polarised): from 62 s (32 k-points, light settings) to 1.7 min (3×3×3 k-mesh) on 4 vCPUs (Intel Xeon), summing to 7.3 min.", "r²SCAN+rVV10 single point, 19 runs (spin-polarised): from 16 s (18 atoms, 48 k-points, light settings) to 4.8 min (18 atoms, 64 k-points) on 16 vCPUs, summing to 18 min.", "r²SCAN+rVV10 relaxation, 9 runs (spin-polarised): from 51 s (9 atoms, 128 k-points, 2 steps) to 23 min (18 atoms, 18 k-points, 25 steps) on 16 vCPUs, summing to 59 min.", "r²SCAN+rVV10 relaxation (18 atoms, 64 k-points, spin-polarised, 27 steps): 68 min on 32 vCPUs (Intel Xeon).", "r²SCAN+rVV10 relaxation, with its SCF unconverged (18 atoms, 64 k-points, spin-polarised): 9.6 min on 16 vCPUs (Intel Xeon).", "r²SCAN+rVV10 single point with band energies, 3 runs (9 atoms, spin-polarised): from 40 s (36 k-points, bands at 16 k-points) to 86 s (150 k-points, bands at 145 k-points) on 16 vCPUs (AMD EPYC), summing to 3.5 min.", "r²SCAN+rVV10+SOC single point with band energies, 2 runs (9 atoms, 36 k-points): 10 min (bands at 16 k-points) and 24 min (with a search for the band edges over many further k-points) on 16 vCPUs (Intel Xeon).", "Together these used 70 vCPU-hours."]}}